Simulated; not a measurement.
{"formula": "C13H11NO3S", "space_group": "P-1", "property": "refractive index and optical absorption", "method": {"name": "r²SCAN+rVV10 by independent particles, moved to HSE06's gap, without excitons, local fields, phonons or spin–orbit coupling", "program": "dft", "known_error": "In our tests on three crystals of molecules or rare-gas atoms the refractive index was 6 to 9% too high, partly because their relaxed cells are denser than the measured ones."}, "notes": ["Local fields, which are strong in a molecule or a molecular ion, would lower the index most along its bonds, and can halve the birefringence, though they hardly changed a carbonate's.", "The onsets rest on HSE06's gap, which is too narrow in such crystals, and leave out excitons, which lower a real edge and so take back much of that error, or reverse it. In our two tests, that gap lay 0.3 and 0.4 eV above the measured edge of absorption.", "The remaining notes are on the crystal's structure and ground state.", "In a crystal of molecules, the gap in r²SCAN+rVV10 was typically 35 to 45% narrower than by G₀W₀ in our tests."], "values": {"refractive_index_at_long_wavelengths": 1.89, "electronic_permittivity": 3.56, "refractive_index_at_589_nm": 1.99, "refractive_index_at_589_nm_by_polarisation": {"at 31° from b": 1.73, "at 27° from c": 1.94, "at 44° from a": 2.27}, "birefringence_at_long_wavelengths": 0.415, "birefringence_at_589_nm": 0.544, "abbe_number": 7.9, "onset_of_direct_absorption_at_1_per_μm_eV": 2.84, "onset_above_band_gap_eV": 0.07, "onset_of_direct_absorption_at_10_per_μm_eV": 2.93, "direct_absorption_at_589_nm_per_μm": 0, "efficiency_of_an_ideal_solar_cell_0.5_μm_thick_by_direct_absorption_percent": 5.1}, "structure": {"cell": {"a": 7.625, "b": 8.898, "c": 9.178, "alpha": 67.5, "beta": 81.16, "gamma": 82.25}, "sites": [["C", "2i", 0.0096, 0.2524, 0.3873], ["C", "2i", 0.0122, 0.321, 0.2216], ["C", "2i", 0.1465, 0.2762, 0.1226], ["C", "2i", 0.1526, 0.136, 0.4461], ["C", "2i", 0.2106, 0.7716, 0.0483], ["C", "2i", 0.2743, 0.3796, 0.6719], ["C", "2i", 0.2862, 0.1613, 0.1837], ["C", "2i", 0.2882, 0.0915, 0.3458], ["C", "2i", 0.2992, 0.5451, 0.624], ["C", "2i", 0.39, 0.2617, 0.7657], ["C", "2i", 0.4407, 0.591, 0.6726], ["C", "2i", 0.4425, 0.5261, 0.2324], ["C", "2i", 0.4665, 0.6916, 0.187], ["H", "2i", 0.0959, 0.5912, 0.8285], ["H", "2i", 0.1421, 0.3302, -0.0048], ["H", "2i", 0.1232, 0.7008, 0.1511], ["H", "2i", 0.1399, 0.8859, 0.981], ["H", "2i", 0.1625, 0.345, 0.6352], ["H", "2i", 0.2569, 0.7027, 0.9712], ["H", "2i", 0.3332, 0.4873, 0.1966], ["H", "2i", 0.3901, 0.125, 0.1064], ["H", "2i", 0.3721, 0.1328, 0.8039], ["H", "2i", 0.3932, 0.0015, 0.3982], ["H", "2i", 0.4599, 0.7192, 0.6364], ["O", "2i", 0.0414, 0.0873, 0.7059], ["O", "2i", 0.2944, 0.9607, 0.6603], ["O", "2i", 0.3585, 0.8146, 0.0981], ["N", "2i", 0.1638, 0.0561, 0.614], ["S", "2i", 0.164, 0.6935, 0.4876]], "relaxed_in": "r²SCAN+rVV10", "starting_structure": "a measured one from the Crystallography Open Database"}, "ground_state": {"method": "r²SCAN+rVV10", "program": "dft", "energy_above_hull_meV_per_atom": 337, "magnetic_order": "none"}, "notes_on_the_results": {"notes": ["Every transition is moved up by 0.75 eV, which makes the least direct gap 2.83 eV, as in HSE06. The band gap in HSE06 is 2.77 eV, and without phonons nothing is absorbed between the two.", "The transition across r²SCAN+rVV10's least direct gap, at Γ, is forbidden or nearly so: its Kane energy 2|p|²/m is under 0.01 eV. The first transition at that point whose mean Kane energy is 1 eV or more lies 2.00 eV higher.", "Some polarisation reaches 1 per μm at 2.83 eV, and each has done so by 3.80 eV. But they don't all reach it at once until 4.47 eV.", "Up to 10 eV, the mean ε₂, smoothed by 0.1 eV, has 5 peaks, of which the lowest in energy and the most prominent are 2.2 at 3.1 eV, 2.6 at 4.4 eV, 6.2 at 5.1 eV and 3.7 at 6.2 eV.", "Sunlight (AM1.5G) offers 3.4 mA/cm² above the band gap of 2.77 eV, of which a film 500 nm thick on a mirror, with no reflection at its front, absorbs 2.3 by direct transitions. With only the radiative loss of a perfect absorber with that gap, a film's efficiency would be 5.1%.", "The remaining notes are on the crystal's structure and ground state.", "Its volume ends 8% smaller than in the measured structure from which it began. The calculation leaves out thermal and zero-point expansion."]}, "run_times": {"this_property": ["HSE06 single point with band energies (58 atoms, 3×3×3 k-mesh, bands at 8 k-points): 45 s on 32 vCPUs (Intel Xeon).", "r²SCAN+rVV10 single point with independent-particle optics (58 atoms, 36 k-points, 231 bands, k·p interpolation between the k-points): 31 s on 16 vCPUs (Intel Xeon).", "r²SCAN+rVV10 single point with independent-particle optics (58 atoms, 36 k-points, 1 k-point for the optics, 75 empty bands): 40 s on 16 vCPUs (Intel Xeon).", "Together these used 43 vCPU-minutes."]}}